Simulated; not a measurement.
{"formula": "Pd3Ag4Au", "space_group": "Immm", "property": "Mössbauer parameters", "of": {"nucleus": "197Au"}, "method": {"name": "r²SCAN", "program": "dft", "known_error": "Those of linear gold(I) were 11 to 38% too small, and those of square-planar gold(III) up to 1.9 mm/s off, most of all where the measured one is near zero."}, "notes": ["Spin–orbit coupling is left out, which can move the gradients at and beside Au. In our tests it moved some heavy elements' by next to nothing, and Bi's in Bi₂Se₃ by over half."], "values": {"sites": {"Au": {"isomer_shift_mm_per_s": null, "quadrupole_splitting_mm_per_s": 0.97, "Vzz_1e21_V_per_m2": 8.8, "asymmetry": 0.49, "Vzz_axis": "along c"}}}, "structure": {"cell": {"a": 3.042, "b": 4.647, "c": 18.594}, "sites": [["Pd", "2a", 0, 0, 0], ["Pd", "4i", 0, 0, 0.2487], ["Ag", "4j", 0.5, 0, 0.1254], ["Ag", "4j", 0.5, 0, 0.372], ["Au", "2c", 0.5, 0.5, 0]], "relaxed_in": "r²SCAN", "starting_structure": "a calculated one from the Alexandria database"}, "ground_state": {"method": "r²SCAN", "program": "dft", "energy_above_hull_meV_per_atom": 46, "magnetic_order": "none"}, "notes_on_the_results": {"notes": ["The parameters are for atoms at rest. Velocities are for the γ ray of 77.3 keV. The splitting has the sign of eQVzz, for the ground level's tabulated quadrupole moment Q of +547 mb (Stone, IAEA, INDC(NDS)-0833, 2021).", "At Au the isomer shift comes out as +1.27 mm/s.", "By Löwdin's projections in the DFT code, Au's d orbitals hold 9.77 electrons, and dxy + dx²−y² − (dxz + dyz)/2 − dz² is −0.02, with z along the axis of Vzz. These counts move charge from anions to cations, so they compare only between sites with like neighbours, and to about 0.03 electron. A positive imbalance makes Vzz more positive, but uneven p orbitals, which aren't counted, often outweigh it.", "The isomer shift is against a source in Pt, from the density at the nucleus by a straight line that is fitted to the measured shifts of 12 sites. It misses those by nearly a fifth of their range, so the shift isn't given as a value."]}, "run_times": {"this_property": ["r²SCAN single point with electric field gradients (8 atoms, 3,240 k-points): 3.8 min on 4 vCPUs (Intel Xeon).", "r²SCAN single point with electric field gradients on a coarser k-mesh as a check (8 atoms, 1,728 k-points): 2.7 min on 4 vCPUs (Intel Xeon).", "r²SCAN single point (8 atoms, 784 k-points): 40 s on 4 vCPUs (AMD EPYC).", "Together these used 29 vCPU-minutes."]}}